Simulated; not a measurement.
{"formula": "HfCuSi2", "space_group": "P4/nmm", "property": "plasma frequency and Fermi velocity", "method": {"name": "r²SCAN", "program": "The DFT code and BoltzTraP2 26.3.1", "known_error": "In our tests on 28 metals, its plasma frequencies missed the measured ones by 13% in the median and were mostly too high, most of all in the magnets Fe and FeSn, at 1.7 and 2.6 times the measured."}, "notes": ["BoltzTraP2 interpolated the bands from 1001 irreducible k-points. The sums over the Fermi surface are at 300 K, without spin–orbit coupling. The plasma frequency is Drude's, unscreened. All electrons are taken to have one mean free path λ, which isn't calculated. Correlations that make electrons heavier are left out."], "structure": {"origin_choice": 2, "cell": {"a": 3.661, "c": 8.992}, "sites": [["Hf", "2c", 0.25, 0.25, 0.2662], ["Cu", "2a", 0.75, 0.25, 0], ["Si", "2b", 0.75, 0.25, 0.5], ["Si", "2c", 0.25, 0.25, 0.8299]], "relaxed_in": "r²SCAN", "starting_structure": "a calculated one from the Materials Project"}, "values": {"plasma_frequency_eV": 4.44, "rms_fermi_velocity_1e5_m_per_s": 5.78, "resistivity_times_mean_free_path_1e-16_ohm_m2": 15.3, "lowest_plasma_frequency_eV": 3.66, "highest_plasma_frequency_eV": 4.78, "resistivity_times_mean_free_path_along_best_axis_1e-16_ohm_m2": 13.4, "resistivity_times_mean_free_path_along_worst_axis_1e-16_ohm_m2": 21.2}, "ground_state": {"method": "r²SCAN", "program": "dft", "energy_above_hull_meV_per_atom": 8, "magnetic_order": "none"}, "notes_on_the_results": {"notes": ["The plasma frequency is 4.78 eV in the ab plane and 3.66 along c, with a root mean square of 4.44.", "The resistivity times λ is 13.4 × 10⁻¹⁶ Ω m² in the ab plane and 21.2 along c, with a harmonic mean of 15.3."]}, "run_times": {"this_property": ["r²SCAN single point with band energies, 2 runs (8 atoms, 384 k-points): 8 s (bands at 72 k-points) and 11 s (bands at 165 k-points) on 4 vCPUs (AMD EPYC).", "r²SCAN single point with band energies, 5 runs (8 atoms, 384 k-points): from 10 s (bands at 320 k-points) to 24 s (bands at 1,001 k-points) on 16 vCPUs (AMD EPYC), summing to 74 s.", "BoltzTraP2, band interpolation and Boltzmann transport, 4 runs (8 atoms, 4 bands): from 4 s (72 irreducible k-points) to 10 s (1,001 irreducible k-points) on 4 vCPUs (Intel Xeon), summing to 24 s.", "Together these used 23 vCPU-minutes."]}}